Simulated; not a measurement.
{"series": "Core levels after adsorption of the compounds MMe3 on bare Rh(111)", "what_changes": "the central atom M", "about": "These values are gathered from the members' own records, and the series may have further members that aren't given here. A pair of members is compared in the methods that have both. The methods disagree on it if two put it in opposite orders, each by more than any stated margin, and it's otherwise too close to tell if one is within that margin. Signs are counted likewise. A percentage is null where the mean size is within the margin. Agreement between methods doesn't show that they're right.", "quantities": [{"quantity": "shift of the named atom's line from the free molecule's, in eV", "methods_and_checks": ["Plane-wave PAW DFT in VASP 6.6.1, as the difference of total energies with and without a core hole, corrected on a surface for the hole's periodic images. Each functional takes the same structure, which r²SCAN+rVV10 in our DFT code relaxed, mostly from a learned potential's proposal. Each element's binding energies are tied to one measured line, so the functionals' agreement on their size shows little, and it's their changes between members that test them. The runs have a frozen core, and on our test molecules r²SCAN's 2p shifts of Al, Si, P and S were on average 6 to 7% larger than all-electron PySCF's, by up to 0.6 eV, and some metals' were off by as large a share or more. A small shift whose initial- and final-state parts nearly cancel can be off by a larger one. A member with unlike atoms of an element gives the sort that its note names. Unless the quantity names an element, that atom can be of another element from one member to the next, as the one that binds comes first. Outside metals each face has its own zero, its vacuum level, so a change of binding energy between faces includes that of their potentials, and spectra wouldn't show it as it stands. Members can differ in their site and coverage, and their own records have the known errors."], "members": [{"member": "BMe3", "note": "1s of B in BMe3, bonded to 3 C, and to 3 Rh of the surface; counted from free BMe3's B bonded to 3 C; its sort is unchecked against measurements", "r²SCAN": -2.04, "RPBE": -2.14, "PBEsol": -1.88}, {"member": "AlMe3", "note": "2p3/2 of Al in AlMe3, bonded to 3 C, and to 3 Rh of the surface; counted from free AlMe3's Al bonded to 3 C; its sort is unchecked against measurements", "r²SCAN": -1.45, "RPBE": -1.53, "PBEsol": -1.35}], "agreement": {"margin": 0.1, "all methods": {"on_each_member's_sign": {"agree": 2, "disagree": 0}, "on_each_pair's_order": {"agree": 1, "disagree": 0}}, "RPBE against r²SCAN": {"on_each_member's_sign": {"agree": 2, "disagree": 0}, "on_each_pair's_order": {"agree": 1, "disagree": 0}, "mean_difference": -0.09, "mean_absolute_difference_as_percent_of_the_mean_size": 5.2, "mean_absolute_difference_in_changes_between_members_as_percent_of_their_mean_size": 3.4}, "PBEsol against r²SCAN": {"on_each_member's_sign": {"agree": 2, "disagree": 0}, "on_each_pair's_order": {"agree": 1, "disagree": 0}, "mean_difference": 0.13, "mean_absolute_difference_as_percent_of_the_mean_size": 7.4, "mean_absolute_difference_in_changes_between_members_as_percent_of_their_mean_size": 10.2}}}, {"quantity": "C 1s binding energy from the Fermi level, in eV", "methods_and_checks": ["Plane-wave PAW DFT in VASP 6.6.1, as the difference of total energies with and without a core hole, corrected on a surface for the hole's periodic images. Each functional takes the same structure, which r²SCAN+rVV10 in our DFT code relaxed, mostly from a learned potential's proposal. Each element's binding energies are tied to one measured line, so the functionals' agreement on their size shows little, and it's their changes between members that test them. The runs have a frozen core, and on our test molecules r²SCAN's 2p shifts of Al, Si, P and S were on average 6 to 7% larger than all-electron PySCF's, by up to 0.6 eV, and some metals' were off by as large a share or more. A small shift whose initial- and final-state parts nearly cancel can be off by a larger one. A member with unlike atoms of an element gives the sort that its note names. Unless the quantity names an element, that atom can be of another element from one member to the next, as the one that binds comes first. Outside metals each face has its own zero, its vacuum level, so a change of binding energy between faces includes that of their potentials, and spectra wouldn't show it as it stands. Members can differ in their site and coverage, and their own records have the known errors."], "members": [{"member": "BMe3", "note": "1s of C in BMe3, bonded to 3 H and B, and to Rh of the surface; its sort is unchecked against measurements", "r²SCAN": 283.6, "RPBE": 283.62, "PBEsol": 283.6}, {"member": "AlMe3", "note": "1s of C in AlMe3, bonded to 3 H and Al, and to Rh of the surface; its sort is unchecked against measurements", "r²SCAN": 283.63, "RPBE": 283.68, "PBEsol": 283.68}], "agreement": {"margin": 0.1, "all methods": {"on_each_member's_sign": {"agree": 2, "disagree": 0}, "on_each_pair's_order": {"agree": 0, "disagree": 0, "too_close_to_tell": 1}}, "RPBE against r²SCAN": {"on_each_member's_sign": {"agree": 2, "disagree": 0}, "on_each_pair's_order": {"agree": 0, "disagree": 0, "too_close_to_tell": 1}, "mean_difference": 0.035, "mean_absolute_difference_as_percent_of_the_mean_size": 0.0, "mean_absolute_difference_in_changes_between_members_as_percent_of_their_mean_size": null}, "PBEsol against r²SCAN": {"on_each_member's_sign": {"agree": 2, "disagree": 0}, "on_each_pair's_order": {"agree": 0, "disagree": 0, "too_close_to_tell": 1}, "mean_difference": 0.025, "mean_absolute_difference_as_percent_of_the_mean_size": 0.0, "mean_absolute_difference_in_changes_between_members_as_percent_of_their_mean_size": null}}}, {"quantity": "shift from the substrate's own line, of a surface atom that the species has changed, in eV", "methods_and_checks": ["Plane-wave PAW DFT in VASP 6.6.1, as the difference of total energies with and without a core hole, corrected on a surface for the hole's periodic images. Each functional takes the same structure, which r²SCAN+rVV10 in our DFT code relaxed, mostly from a learned potential's proposal. Each element's binding energies are tied to one measured line, so the functionals' agreement on their size shows little, and it's their changes between members that test them. The runs have a frozen core, and on our test molecules r²SCAN's 2p shifts of Al, Si, P and S were on average 6 to 7% larger than all-electron PySCF's, by up to 0.6 eV, and some metals' were off by as large a share or more. A small shift whose initial- and final-state parts nearly cancel can be off by a larger one. A member with unlike atoms of an element gives the sort that its note names. Unless the quantity names an element, that atom can be of another element from one member to the next, as the one that binds comes first. Outside metals each face has its own zero, its vacuum level, so a change of binding energy between faces includes that of their potentials, and spectra wouldn't show it as it stands. Members can differ in their site and coverage, and their own records have the known errors."], "members": [{"member": "BMe3", "note": "3d5/2 of surface Rh bonded to H and 9 Rh, and to C and B of the species; its sort is unchecked against measurements", "r²SCAN": -0.19, "RPBE": -0.21, "PBEsol": -0.21}, {"member": "AlMe3", "note": "3d5/2 of surface Rh bonded to 9 Rh, and to C and Al of the species; its sort is unchecked against measurements", "r²SCAN": -0.01, "RPBE": -0.06, "PBEsol": -0.09}], "agreement": {"margin": 0.1, "all methods": {"on_each_member's_sign": {"agree": 1, "disagree": 0, "too_close_to_tell": 1}, "on_each_pair's_order": {"agree": 1, "disagree": 0}}, "RPBE against r²SCAN": {"on_each_member's_sign": {"agree": 1, "disagree": 0, "too_close_to_tell": 1}, "on_each_pair's_order": {"agree": 1, "disagree": 0}, "mean_difference": -0.035, "mean_absolute_difference_as_percent_of_the_mean_size": null, "mean_absolute_difference_in_changes_between_members_as_percent_of_their_mean_size": 16.7}, "PBEsol against r²SCAN": {"on_each_member's_sign": {"agree": 1, "disagree": 0, "too_close_to_tell": 1}, "on_each_pair's_order": {"agree": 1, "disagree": 0}, "mean_difference": -0.05, "mean_absolute_difference_as_percent_of_the_mean_size": null, "mean_absolute_difference_in_changes_between_members_as_percent_of_their_mean_size": 33.3}}}]}